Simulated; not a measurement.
{"material": "amorphous W₄₀Pb₂₂Te₃₈ oxide", "nominal_atomic_percent": {"O": 68.55, "Pb": 6.92, "Te": 11.95, "W": 12.58}, "how_its_cells_were_made": "The learned potential PET-MAD-S 1.6 cooled 6 melts of about 101 atoms (starting temperature 3700 to 4200 K) at 82 to 92 K/ps, with its pressure corrected to DFT's, to 45% of their starting temperature, and then to 300 K in a few ps. VASP, in r²SCAN+rVV10 without spin, then relaxed each glass's atoms and volume at 0 K. Springs kept the hot anions from pairing. So fast a quench leaves more disorder than a real glass has, and the composition may really crystallise or unmix.", "cell": "Number 5 of 6. One cell's values scatter about the glass's.", "atoms_in_the_cell": {"O": 67, "Pb": 7, "Te": 12, "W": 12}, "structure": {"method": "A learned potential's quench, last relaxed in r²SCAN+rVV10 by our DFT code.", "cubic_cell_side_angstrom": 11.503, "positions_angstrom": {"O": [[9.28, 2.93, 9.53], [5.15, 0.83, 6.35], [3.56, 5.68, 10.34], [8.79, 11.35, 1.98], [5.59, 1.92, 3.92], [2.97, 10.85, 3.96], [4.27, 0.74, 1.91], [3.58, 8.59, 10.44], [10.82, 6.5, 7.72], [10.42, 8.23, 10.18], [10.54, 9.35, 7.55], [7.64, 5.05, 10.53], [1.95, 4.53, 0.65], [3.26, 11.17, 11.07], [5.42, 4.46, 5.11], [4.2, 9.8, 5.99], [3.89, 9.61, 1.95], [1.63, 1.99, 2.39], [10.72, 6.62, 3.17], [8.19, 9.03, 3.44], [5.17, 3.23, 7.52], [0.66, 5.41, 9.97], [3.85, 3.43, 1.96], [6.16, 7.74, 7.23], [6.42, 3.95, 2.33], [1.22, 2.68, 10.33], [1.26, 8.4, 2.76], [7.75, 9.92, 7.39], [3.51, 7.83, 4.25], [5.68, 6.54, 0.79], [10.79, 8.99, 4.53], [9.07, 4.3, 6.98], [3.09, 7.03, 1.13], [7.79, 9.78, 10.15], [9.86, 11.42, 9.09], [6.57, 2.96, 9.6], [5.94, 7.53, 10.12], [3.87, 3.05, 10.48], [10.8, 1.06, 11.25], [11.03, 11.33, 3.41], [2.48, 4.77, 3.67], [1.23, 9.44, 11.4], [9.82, 1.59, 6.65], [1.06, 11.32, 9.48], [5.46, 9.73, 8.98], [7.27, 2.51, 5.95], [9.67, 3.07, 4.27], [8.37, 5.55, 4.37], [9.25, 4.58, 1.96], [3.21, 1.58, 8.2], [5.33, 0.74, 9.52], [8.13, 7.34, 9.14], [2.6, 4.23, 8.44], [8.52, 7.81, 5.88], [3.43, 2.52, 5.58], [6.19, 1.87, 0.69], [9.02, 10.74, 5.08], [2.97, 10.16, 8.22], [1.39, 8.33, 8.89], [1.53, 8.95, 6.08], [7.96, 0.82, 10.71], [10.3, 9.14, 1.62], [11.34, 3.78, 7.78], [6.23, 7.18, 4.56], [0.11, 4.1, 2.67], [11.04, 4.9, 5.2], [0.63, 2.52, 5.73]], "Pb": [[4.76, 5.96, 3.15], [10.6, 1.74, 2.19], [7.93, 0.87, 7.81], [1.99, 4.43, 6.04], [5.75, 11.08, 11.43], [0.37, 7.49, 0.86], [11.3, 10.86, 5.87]], "Te": [[7.55, 6.84, 10.96], [9.96, 4.8, 8.58], [4.38, 9.44, 3.99], [3.27, 0.82, 6.45], [2.77, 11.17, 2.01], [0.59, 7.66, 4.29], [3.1, 8.66, 7.06], [9.23, 10.86, 10.81], [7.65, 9.45, 5.29], [7.91, 2.91, 10.92], [7.25, 6.33, 5.84], [11.41, 1.36, 9.5]], "W": [[2.03, 4.32, 10.1], [9.89, 4.99, 3.53], [9.67, 10.12, 2.93], [5.59, 2.78, 5.66], [2.3, 10.03, 10.12], [11.13, 8.08, 8.59], [1.85, 3.77, 2.29], [6.83, 8.77, 8.56], [5.39, 2.56, 2.18], [4.19, 7.05, 11.29], [4.75, 2.35, 9.12], [10.46, 3.13, 5.98]]}}, "density": {"method": "The volume that VASP's r²SCAN+rVV10 gave after the learned potential's quench.", "known_error": "It was 4% from the measured density (root mean square) in 45 oxide glasses and dense films.", "g_per_cm3": 6.83}, "thermal_conductivity": {"method": "Calculated by the harmonic theory of Allen and Feldman, in r²SCAN+rVV10 without spin, by our plane-wave PAW DFT code. That relaxed the cell's atoms again at its volume, to 0.003 eV/Å, and found its force constants by perturbation theory, at 500 eV and Γ. They were interpolated to 4×4×4 wavevectors, with the long-ranged forces of the Born charges. A mode's diffusivity sums its couplings to the others by the heat flux, and we gave that sum's delta function a Gaussian's standard deviation of 0.97 meV, which is four spacings of the lower half of the modes. The modes have Bose–Einstein statistics, and the structure is frozen at every temperature. Anharmonicity, the long free paths of sound waves, any electrons' heat and a film's interfaces are left out.", "known_error": "It usually reads low, and it failed its check on films. For about 55 bulk oxide glasses at room temperature, it gave a median 0.8 of the measured value, and 0.65 to 1.1 for eight in ten. About a quarter of those were measured as diffusivities, which we multiplied by our own heat capacities. For 19 oxide and nitride films the median was 0.8 too, but that range was 0.5 to 1.6, and it predicted the changes between one laboratory's films no better than assuming none. In–Zn and In–Ga–Zn oxides read 0.45 to 0.75, and no oxide of Hf or Zr could be checked. Other temperatures are nearly unchecked, and the cold values can be much lower still, as Si₃N₄'s was at 100 K.", "cautions": ["Some of these results are doubtful; see the notes after them."], "at_300_k_w_per_m_k": 0.501, "along_x_y_and_z_at_300_k_w_per_m_k": [0.505, 0.505, 0.493], "by_temperature_w_per_m_k": {"100 K": 0.289, "150 K": 0.371, "200 K": 0.428, "250 K": 0.47, "300 K": 0.501, "400 K": 0.542, "500 K": 0.567, "600 K": 0.582}, "notes_on_the_results": {"cautions": ["In this cell, some interpolated modes away from Γ are imaginary, and are left out."]}}, "dielectric_response": {"method": "Perturbation theory in r²SCAN+rVV10 by our DFT code, on a shifted 2×2×2 mesh, with the ions' part from the harmonic modes at Γ. One soft mode can dominate that part in a cell.", "known_error": "These weren't themselves checked against measurements. In 356 oxide cells both constants were a median 2% above those of a method in VASP, whose static constant erred by about 25% against measured oxides. That one was 1.6 to 1.8 times too high for five of nine films with much La or Zr, and only 0.4 to 0.6 of the four highest measured constants, those of Nb₂O₅, SrTa₂O₆, LaLuO₃ and a bismuth borate.", "electronic_dielectric_constant": 4.46, "static_dielectric_constant": 28.7, "mean_born_charges_e": {"O": -2.21, "Pb": 3.47, "Te": 4.32, "W": 5.97}}, "run_times": ["r²SCAN+rVV10 relaxation, perturbation theory with a field and Allen–Feldman sums in our DFT code (98 atoms): 745 s on 16 vCPUs (AMD EPYC)."]}